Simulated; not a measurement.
{"formula": "Ca3Ag5F12", "space_group": "P-62m", "property": "magnetic ordering temperature, exchange couplings and magnons", "method": {"name": "r²SCAN linear response, with a classical Monte Carlo", "program": "The DFT code and UppASD 6.0.2"}, "notes": ["These values belong to the calculated collinear order, which may well not be the real one, and another order would have others.", "The spins are turned slightly, with all the electrons free to relax, and the energy is mapped on E = −Σ J e·e over pairs of unit vectors, so a positive J favours parallel spins.", "The Curie–Weiss temperature is much rougher than an ordering temperature, and can have the wrong sign where couplings compete.", "A coupling's neighbours are the number of such pairs that an atom of its first site has, on average.", "An element's sites are numbered as they come in the structure.", "The remaining notes are on the crystal's structure and ground state.", "Without a U, r²SCAN can turn an insulating oxide or halide with moments into a metal.", "r²SCAN can give a metal moments that are too large, or that the real one lacks, and can choose the wrong order."], "caution": "Some of these results are doubtful; see the notes after them.", "structure": {"cell": {"a": 9.497, "c": 3.675}, "sites": [["Ag", "2c", "1/3", "2/3", 0], ["Ag", "3f", 0.2715, 0, 0], ["Ca", "3g", 0.6398, 0, 0.5], ["F", "3f", 0.5163, 0, 0], ["F", "3f", 0.8039, 0, 0], ["F", "6k", 0.1906, 0.4571, 0.5]], "relaxed_in": "r²SCAN", "starting_structure": "a calculated one from the Alexandria database"}, "values": {"curie_temperature_K": 7.5, "mean_field_temperature_K": 162, "curie_weiss_temperature_K": 162, "model_keeps_the_order": true, "magnon_bandwidth_meV": 386, "spin_wave_stiffness_meV_Å2": 66, "exchange_stiffness_pJ_per_m": 0.09, "mean_spins_with_what_they_induce_μB": {"Ag2": 0.33}, "chief_couplings": [{"pair": "Ag2–Ag2", "distance_Å": 3.68, "neighbours": 2, "J_meV": 0.21}, {"pair": "Ag2–Ag2", "distance_Å": 4.47, "neighbours": 2, "J_meV": 20.5}, {"pair": "Ag2–Ag2", "distance_Å": 6.06, "neighbours": 4, "J_meV": 0.16}, {"pair": "Ag2–Ag2", "distance_Å": 7.35, "neighbours": 2, "J_meV": 0.49}]}, "ground_state": {"method": "r²SCAN", "program": "dft", "energy_above_hull_meV_per_atom": 91, "magnetic_order": "ferromagnetic", "kind_of_order_is_decided_in_this_method": false}, "notes_on_the_results": {"notes": ["No d or f shell in it has a moment of over 0.25 μB, so the model takes the atoms with the largest moments for its spins. Such moments needn't act as rigid spins, so its temperatures may be far off.", "An oxide or a halide without a gap is often a false metal, whose couplings can be far from the real crystal's.", "In this calculation it is a metal. Divalent silver is like divalent copper, for which KCuF₃ came out over four times too warm, and it has hardly been tested here.", "All of one atom's couplings add up to: Ag2 +41.8 meV. The model fades them out between 12 and 24 Å, and each sum is of the faded ones, though the chief couplings are given whole.", "In the model this order is stable against every small turn, so no spiral, canting or other order lies lower.", "Moments this small change their size as they turn, which the model leaves out, so the temperatures may be wrong by a factor of two or more.", "The magnons are from linear spin-wave theory without anisotropy. The higher magnons would be broadened by the electrons' spin flips. The model holds these small moments at a fixed size, so its magnons may be far off.", "The response is on a k-mesh of 378 points, with a smearing of 0.1 eV. The DFT code warned that this smearing is too wide for a gap on that mesh, so the couplings may be far from those at 0 K.", "A metal's distant couplings converge slowly. In our test on 142 metals of up to 16 atoms, by the force theorem, a k-mesh 1.5 times as fine, with the couplings faded out by 36 Å, changed the mean-field temperature by a median 1%. It changed those stiffnesses and magnon speeds that we would give as values by a median 3%, and one in ten by over 14%, and it reversed the order's stability against small turns in 9 of the metals.", "The remaining notes are on the crystal's structure and ground state.", "The magnetic order is undecided, since the lowest states are too close to rank with confidence."]}, "run_times": {"this_property": ["r²SCAN single point (20 atoms, 72 k-points, spin-polarised, light settings): 25 s on 4 vCPUs (AMD EPYC).", "r²SCAN single point with exchange couplings (20 atoms, 378 k-points, spin-polarised): 5.5 min on 16 vCPUs (Intel Xeon).", "UppASD, classical Heisenberg Monte Carlo temperature scan with the model's ground state and spin waves (3 spins and 870 couplings per cell, supercells of some thousands of spins): 4.5 min on 2 vCPUs (AMD EPYC).", "Together these used 1.7 vCPU-hours."]}}